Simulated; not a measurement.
{"formula": "La3Pd4Sn4", "space_group": "Immm", "property": "relaxed structure and formation energy", "method": {"name": "r²SCAN", "program": "dft", "known_error": "On alloys and other crystals with few anions or none in our tests, it missed measured formation enthalpies by 0.05 eV per atom and volumes by 1.5% on average. Its competing phases and elements may have used any of our builds. Put on one zero, their energies agreed within 0.13 meV per atom in nine of ten, but about one magnetic run in fifty ended in another state."}, "notes": ["A learned potential took the relaxation's first steps, and DFT finished it. No distortion of lower symmetry was looked for, except any that an order of spins or orbitals brings, so the crystal may be unstable against one.", "The values with spin–orbit coupling rest on a further run, with no atom moved. All the others leave it out.", "The hull is built from a list of measured and predicted phases of these elements, in the same method. Most of those were relaxed by a learned potential and then loosely by DFT, which in a few left the potential's cell as it was.", "In our tests the cohesive energies of 22 transition metals missed by 0.4 eV per atom on average, and a compound carries its elements' errors in proportion.", "The states at the Fermi level are averaged over about 0.1 eV.", "A label such as La1 counts that element's sites, in the structure's order.", "The formation energy is relative to double hcp La, fcc Pd (ferromagnetic in r²SCAN, unlike the real metal; the moments lower that metal by about 10 meV per Pd atom) and grey Sn.", "Our list of phases has no other structure of this formula, so none was compared.", "r²SCAN puts grey tin, the reference for Sn, about 0.1 eV per atom too far below white tin, the metal (against the real difference in Mehl et al., arXiv:2010.07168). So a metal's formation energy can be about 0.1 eV too high for each Sn atom, as our fit to measured intermetallics also finds, with a wide scatter. That changes its energy above the hull only where elemental Sn is a competing phase."], "caution": "Some of these results are doubtful; see the notes after them.", "values": {"formation_energy_eV_per_atom": -0.894, "energy_above_hull_meV_per_atom": 35, "cohesive_energy_eV_per_atom": 4.64, "band_gap_eV": 0.0, "states_at_fermi_level_per_eV_per_atom": 0.55, "unenhanced_sommerfeld_coefficient_mJ_per_K2_per_mol_of_atoms": 1.3, "density_g_per_cm3": 8.03, "volume_Å3_per_atom": 24.75, "magnetic_order": "none", "formation_energy_with_spin_orbit_eV_per_atom": -0.892, "band_gap_with_spin_orbit_eV": 0.0, "states_at_fermi_level_with_spin_orbit_per_eV_per_atom": 0.56, "dimensions_of_bonding": 3, "is_polar": false, "nearest_neighbours_Å": {"Pd–Sn": 2.63, "La–Pd": 3.35}, "neighbours": {"La1": "4 Pd at 3.39 Å and 8 Sn at 3.51 Å", "La2": "8 Pd (2 at 3.35, 4 at 3.51 and 2 at 3.57 Å) and 6 Sn (2 at 3.40 and 4 at 3.43 Å) [1 more Sn at 4.02 Å]", "Pd1": "4 Sn (2 at 2.64 and 2 at 2.70 Å), 4 Pd at 3.21 Å and 4 La (2 at 3.35 and 2 at 3.57 Å)", "Pd2": "3 Sn (2 at 2.63 and 1 at 2.64 Å) and 6 La (2 at 3.39 and 4 at 3.51 Å)", "Sn1": "2 Pd at 2.63 Å, 1 Sn at 2.82 Å and 6 La (2 at 3.40 and 4 at 3.51 Å)", "Sn2": "5 Pd (3 at 2.64 and 2 at 2.70 Å) and 4 La at 3.43 Å [1 more La at 4.02 Å]"}, "lowest_mixture_of_other_formulas": [{"formula": "LaPdSn", "space_group": "P-62m", "share_of_atoms": 0.545, "formation_energy_eV_per_atom": -0.985, "structure_is_from": "the Materials Project"}, {"formula": "LaPd2Sn2", "space_group": "P4/nmm", "share_of_atoms": 0.455, "formation_energy_eV_per_atom": -0.861, "structure_is_by_analogy": true}], "energy_above_that_mixture_meV_per_atom": 35}, "structure": {"cell": {"a": 4.373, "b": 4.697, "c": 26.507}, "sites": [["La", "2a", 0, 0, 0], ["La", "4j", 0.5, 0, 0.3486], ["Pd", "4i", 0, 0, 0.253], ["Pd", "4j", 0.5, 0, 0.0976], ["Sn", "4i", 0, 0, 0.4468], ["Sn", "4j", 0.5, 0, 0.1971]], "relaxed_in": "r²SCAN", "before_relaxation": {"source": "a calculated one from the Alexandria database", "space_group": "Immm", "cell": {"a": 4.26, "b": 4.742, "c": 26.99}, "sites": [["La", "2a", 0, 0, 0], ["La", "4j", 0.5, 0, 0.3495], ["Pd", "4i", 0, 0, 0.2552], ["Pd", "4j", 0.5, 0, 0.0967], ["Sn", "4i", 0, 0, 0.4473], ["Sn", "4j", 0.5, 0, 0.1954]]}}, "notes_on_the_results": {"notes": ["In a separate calculation of its elastic constants at 0 K, a strain lowered the structure's energy, so it came out mechanically unstable. These values are for it undistorted.", "The relaxed crystal is itself among the listed phases, one built by analogy with a form of La₃Pd₄Ge₄.", "No lower state came from starting with parallel or opposed spins."]}, "run_times": {"relaxation_and_ground_state": ["The learned potential PET-MAD, first guess at the structure, which DFT may not use (11 atoms): 9 s on 4 vCPUs (AMD EPYC).", "r²SCAN single point, 8 runs (11 atoms): from 18 s (120 k-points, light settings) to 68 s (120 k-points, spin-polarised, light settings) on 4 vCPUs (Intel Xeon), summing to 4.5 min.", "r²SCAN single point, 5 runs: from 17 s (22 atoms, 60 k-points, spin-polarised, light settings) to 48 s (22 atoms, 120 k-points, spin-polarised, light settings) on 16 vCPUs (Intel Xeon), summing to 2.6 min.", "r²SCAN relaxation (11 atoms, 144 k-points, 6 steps): 21 s on 16 vCPUs (Intel Xeon).", "r²SCAN single point with band energies (11 atoms, 200 k-points, bands at 142 k-points): 24 s on 16 vCPUs (Intel Xeon).", "r²SCAN single point with density of states (11 atoms, 144 k-points, 1,152-point k-mesh for the density of states): 10 s on 16 vCPUs (AMD EPYC).", "r²SCAN+SOC single point with density of states (11 atoms, 144 k-points, 1,152-point k-mesh for the density of states): 89 s on 16 vCPUs (Intel Xeon).", "Together these used 99 vCPU-minutes."]}}